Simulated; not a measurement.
{"material": "Pd₂Si on AlSb(110)", "family": "semiconductors under one contact", "design": {"semiconductor": "AlSb", "face": "(110)", "contact": "Pd2Si"}, "name": "Pd₂Si on AlSb(110)", "semiconductor": "AlSb", "semiconductor_face": "(110)", "contact": "Pd2Si", "contact_structure": "Fe₂P type", "contact_space_group": "P-62m", "spin": "none, so any magnetic order is left out", "terminating_element": null, "segregated_element": null, "method": "Periodic cells of alternating semiconductor and contact, each with two interfaces and its own orientation of the contact, which takes the strain. The learned potential PET-MAD chose each cell's endings and arrangement. Our DFT code then relaxed all but the semiconductor's middle in r²SCAN (PAW, 480 eV). A barrier joins r²SCAN's Fermi level to the bulk's HSE06 band edges through the electrostatic potential in that middle, with spin–orbit coupling in the valence edge. It and the interface energy are means of the cell's two interfaces. The interface energy is against the bulk semiconductor and the strained contact, whose strain energy is the learned potential's, at the chemical potentials given, which are in the middle of any range that is left free, and against the pure element for any added atoms. That with no reservoir has each cell at the potentials that favour it least, of those that the two crystals allow. A relaxation has settled once its forces are under 0.12 eV/Å and the next step promises under 0.03 eV, or once they are under 0.35 eV/Å and two steps have gained under 0.03 eV.", "check_against_measurements": {"summary": "The calculated electron barriers were compared with 84 published values, for cleanly laid metals and a few silicides on 16 semiconductors, and their difference between two semiconductors under one contact was 0.42 eV off (root mean square), or 0.38 eV without two partly finished cases. Diamond, SiC, GaN and ZnO were then set aside, as their barriers had been 0.6 to 1.2 eV off in separate checks of changing the contact, and on the other eleven it was 0.30 eV off, against 0.58 eV for predicting none, with barriers that were 0.16 eV too low on average, and nearly 0.4 eV on ZnS, ZnTe and CdTe. The difference between two contacts on one III–V crystal was worse than predicting none, and so was that between two nitrides or other such compounds on Si or Ge. On Ge, counting a later comparison, six of the seven contacts that were calculated under 0.35 eV measure 0.49 to 0.60. The ordered alloys, InAs, GaSb, AlSb, AlP, BP, BAs, BeTe, CdSe, the polar faces of CdS, compound contacts on any of these but Si and Ge, hole barriers, interface energies and the effect of changing the face are unchecked.", "properties": {"electron barrier": {"bar": "missed, with an error in a change of 0.42 eV, against a bar of 0.40 and 1.50 for predicting no change, once two partly finished cases are counted", "least_change_taken_as_resolved": "0.45 eV"}}, "failed": {"a barrier's change between two contacts on one III–V crystal": "an error in a change of 0.22 eV, against a bar of 0.40 and 0.17 for predicting no change", "a barrier's change between two nitrides or other such compounds on Si or Ge": "an error in a change of 0.36 eV, against a bar of 0.40 and 0.26 for predicting no change"}}, "notes": ["every interface is clean and at 0 K; the search lets the outer 3 to 4 Å of each crystal mix, which for a reactive metal can take up most or all of the contact, as that may be only 11 Å thick", "the search is short and can miss the lowest arrangement, and the barriers have no image lowering or band bending", "the k-mesh is shifted to leave out the zone's centre, so states at a band's very edge aren't sampled; a negative barrier means that the Fermi level lies in the band, and its size is rough", "VASP supplied the band edges' small steps from the k-mesh to the true extrema, and the spin–orbit shift"], "caution": "Some of these results are doubtful; see the notes after them.", "electron_barrier_eV": 1.01, "hole_barrier_eV": 0.57, "hse06_band_gap_eV": 1.57, "interface_energy_J_per_m2": 0.44, "interface_energy_with_no_reservoir_J_per_m2": 1.03, "values_are": "means over the cells", "cells_without_a_result": 0, "barrier_standard_error_eV": 0.07, "barrier_standard_error_is": "from the 0.14 eV by which such a contact's cells usually scatter", "chemical_potentials_against_the_elements_eV": {"Al": -0.27, "Sb": -0.27, "Pd": -0.52, "Si": -1.04}, "cells": [{"contact_face": "(10-11)", "contact_strains_percent": [-0.8, -4.5], "area_angstrom2": 81.0, "formula": "Al36Pd60Sb36Si24", "electron_barrier_eV": 1.02, "hole_barrier_eV": 0.55, "interface_energy_J_per_m2": 0.43, "k_mesh": [4, 2, 1], "largest_force_eV_per_angstrom": 0.046, "relaxation_settled": true, "thickest_mixed_layer_angstrom": 1.3, "contact_atoms": 84, "contact_atoms_over_3.6_angstrom_from_the_semiconductors": 55, "structure_from_the_learned_potential": {"lattice_angstrom": [[0.0, 6.18, 0.0], [-13.11, 0.0, 0.0], [2.56, 3.013, 40.219]], "species": ["Si", "Si", "Pd", "Si", "Si", "Pd", "Si", "Si", "Pd", "Pd", "Pd", "Pd", "Pd", "Pd", "Pd", "Pd", "Pd", "Pd", "Al", "Pd", "Al", "Al", "Sb", "Sb", "Sb", "Pd", "Sb", "Sb", "Al", "Al", "Sb", "Al", "Al", "Al", "Sb", "Sb", "Al", "Sb", "Al", "Al", "Al", "Sb", "Sb", "Sb", "Al", "Al", "Al", "Sb", "Sb", "Sb", "Al", "Al", "Al", "Sb", "Sb", "Sb", "Al", "Al", "Al", "Sb", "Sb", "Sb", "Al", "Al", "Al", "Sb", "Sb", "Sb", "Al", "Al", "Al", "Sb", "Sb", "Sb", "Sb", "Al", "Al", "Al", "Sb", "Sb", "Al", "Sb", "Al", "Sb", "Sb", "Al", "Sb", "Sb", "Sb", "Al", "Pd", "Al", "Al", "Pd", "Pd", "Pd", "Pd", "Pd", "Pd", "Pd", "Pd", "Pd", "Si", "Si", "Pd", "Si", "Si", "Pd", "Si", "Si", "Pd", "Pd", "Pd", "Pd", "Pd", "Pd", "Pd", "Pd", "Pd", "Pd", "Si", "Si", "Si", "Si", "Pd", "Pd", "Si", "Si", "Pd", "Pd", "Pd", "Pd", "Pd", "Pd", "Pd", "Pd", "Pd", "Pd", "Si", "Si", "Si", "Si", "Pd", "Pd", "Si", "Si", "Pd", "Pd", "Pd", "Pd", "Pd", "Pd", "Pd", "Pd", "Pd", "Pd"], "cartesian_positions_angstrom": [[-8.723, 2.098, -16.15], [-2.147, 5.239, -16.109], [-6.136, 2.766, -15.741], [-6.226, 5.237, -15.58], [-12.767, 2.265, -15.515], [-12.782, 5.824, -15.481], [-10.256, 5.212, -15.156], [-3.673, 2.133, -15.063], [-4.069, 4.454, -14.954], [-10.646, 1.336, -14.966], [-8.103, 0.324, -14.423], [-1.448, 3.54, -14.337], [-5.314, 0.692, -14.075], [-11.587, 3.8, -13.872], [-2.436, 0.217, -13.836], [-8.916, 3.105, -13.738], [-6.559, 4.476, -13.276], [-12.997, 1.446, -13.24], [-0.13, 5.254, -12.853], [-4.089, 2.774, -12.723], [-9.201, 5.266, -12.514], [-4.327, 5.31, -12.472], [-6.849, 1.978, -12.398], [-10.609, 1.61, -12.161], [-1.925, 1.627, -11.673], [-2.141, 4.56, -11.593], [-12.993, 4.695, -9.942], [-8.728, 4.69, -9.884], [-6.598, 3.073, -9.875], [-10.853, 3.07, -9.846], [-4.407, 4.652, -9.801], [-2.095, 3.217, -9.469], [-13.063, 6.147, -7.68], [-8.757, 6.178, -7.659], [-6.589, 1.556, -7.672], [-10.92, 1.548, -7.654], [-4.424, 0.023, -7.618], [-2.172, 1.446, -7.549], [-10.925, 3.09, -5.463], [-6.555, 3.09, -5.463], [-2.185, 3.09, -5.463], [-13.11, 4.635, -5.463], [-8.74, 4.635, -5.463], [-4.37, 4.635, -5.463], [-8.74, 0.0, -3.278], [-4.37, 0.0, -3.278], [-13.11, 0.0, -3.278], [-10.925, 1.545, -3.278], [-6.555, 1.545, -3.278], [-2.185, 1.545, -3.278], [-6.555, 3.09, -1.092], [-2.185, 3.09, -1.092], [-10.925, 3.09, -1.092], [-8.74, 4.635, -1.092], [-4.37, 4.635, -1.092], [0.0, 4.635, -1.092], [-4.37, 0.0, 1.092], [-13.11, 0.0, 1.092], [-8.74, 0.0, 1.092], [-6.555, 1.545, 1.092], [-2.185, 1.545, 1.092], [-10.925, 1.545, 1.092], [-2.185, 3.09, 3.278], [-10.925, 3.09, 3.278], [-6.555, 3.09, 3.278], [-4.37, 4.635, 3.278], [0.0, 4.635, 3.278], [-8.74, 4.635, 3.278], [-13.11, 0.0, 5.463], [-8.74, 0.0, 5.463], [-4.37, 0.0, 5.463], [-2.185, 1.545, 5.463], [-10.925, 1.545, 5.463], [-6.555, 1.545, 5.463], [-4.36, 4.605, 7.602], [-6.567, 3.125, 7.615], [-10.942, 3.093, 7.641], [-2.172, 3.092, 7.644], [-8.751, 4.636, 7.663], [-0.006, 4.624, 7.667], [-4.386, 0.113, 9.633], [-10.915, 1.42, 9.794], [-8.642, 6.176, 9.851], [-6.536, 1.652, 9.82], [-2.177, 1.6, 9.851], [-0.048, 6.109, 9.887], [-4.75, 4.89, 11.919], [-1.336, 4.926, 11.998], [-8.511, 4.886, 12.233], [-11.518, 2.144, 12.25], [-11.837, 5.775, 12.336], [-5.732, 2.269, 12.36], [-2.125, 2.144, 12.542], [-9.224, 1.172, 12.948], [-6.598, 0.128, 13.484], [-0.124, 3.215, 13.594], [-3.863, 0.701, 13.58], [-10.293, 3.708, 13.735], [-7.416, 3.174, 14.069], [-1.096, 0.367, 14.093], [-4.924, 4.336, 14.576], [-11.557, 1.277, 14.653], [-11.911, 5.145, 14.738], [-5.222, 2.03, 15.004], [-2.727, 2.736, 15.122], [-9.35, 2.042, 15.225], [-2.813, 5.222, 15.234], [-9.481, 5.782, 15.442], [-6.873, 5.09, 15.77], [-0.309, 2.104, 15.908], [-0.654, 4.436, 16.076], [-7.216, 1.21, 16.087], [-11.205, 3.376, 16.506], [-4.654, 0.209, 16.536], [-8.422, 3.662, 16.826], [-1.907, 0.643, 16.874], [-12.22, 0.294, 17.247], [-5.653, 3.333, 17.193], [-9.658, 1.296, 17.68], [-3.083, 4.339, 17.604], [-9.987, 5.148, 17.883], [-3.433, 2.056, 17.967], [-7.487, 2.071, 18.416], [-0.937, 5.192, 18.421], [-7.514, 5.772, 18.429], [-0.918, 2.732, 18.419], [-11.505, 2.068, 18.937], [-4.932, 5.118, 18.91], [-11.858, 4.368, 19.147], [-5.32, 1.241, 19.145], [-9.298, 3.35, 19.653], [-2.757, 0.214, 19.641], [-6.508, 3.688, 19.962], [-13.067, 0.623, 19.98], [-10.27, 0.209, 20.291], [-3.714, 3.317, 20.26], [-7.728, 1.251, 20.752], [-1.161, 4.365, 20.766], [-8.071, 5.124, 21.042], [-1.495, 2.066, 21.036], [-5.548, 2.058, 21.494], [-12.086, 5.171, 21.519], [-5.545, 5.794, 21.508], [-12.1, 2.737, 21.529], [-9.598, 2.064, 21.984], [-3.027, 5.15, 22.021], [-9.922, 4.357, 22.348], [-3.367, 1.288, 22.242], [-7.376, 3.282, 22.716], [-0.81, 0.245, 22.714], [-4.6, 3.668, 23.032], [-11.146, 0.628, 23.058], [-8.378, 0.296, 23.392], [-1.805, 3.385, 23.397], [-5.798, 1.233, 23.88], [-12.339, 4.395, 23.9]]}, "structure_relaxed_in_r2scan": {"lattice_angstrom": [[0.0, 6.18, 0.0], [-13.11, 0.0, 0.0], [2.557, 2.994, 40.179]], "species": ["Si", "Si", "Pd", "Si", "Si", "Pd", "Si", "Si", "Pd", "Pd", "Pd", "Pd", "Pd", "Pd", "Pd", "Pd", "Pd", "Pd", "Al", "Pd", "Al", "Al", "Sb", "Sb", "Sb", "Pd", "Sb", "Sb", "Al", "Al", "Sb", "Al", "Al", "Al", "Sb", "Sb", "Al", "Sb", "Al", "Al", "Al", "Sb", "Sb", "Sb", "Al", "Al", "Al", "Sb", "Sb", "Sb", "Al", "Al", "Al", "Sb", "Sb", "Sb", "Al", "Al", "Al", "Sb", "Sb", "Sb", "Al", "Al", "Al", "Sb", "Sb", "Sb", "Al", "Al", "Al", "Sb", "Sb", "Sb", "Sb", "Al", "Al", "Al", "Sb", "Sb", "Al", "Sb", "Al", "Sb", "Sb", "Al", "Sb", "Sb", "Sb", "Al", "Pd", "Al", "Al", "Pd", "Pd", "Pd", "Pd", "Pd", "Pd", "Pd", "Pd", "Pd", "Si", "Si", "Pd", "Si", "Si", "Pd", "Si", "Si", "Pd", "Pd", "Pd", "Pd", "Pd", "Pd", "Pd", "Pd", "Pd", "Pd", "Si", "Si", "Si", "Si", "Pd", "Pd", "Si", "Si", "Pd", "Pd", "Pd", "Pd", "Pd", "Pd", "Pd", "Pd", "Pd", "Pd", "Si", "Si", "Si", "Si", "Pd", "Pd", "Si", "Si", "Pd", "Pd", "Pd", "Pd", "Pd", "Pd", "Pd", "Pd", "Pd", "Pd"], "cartesian_positions_angstrom": [[-8.734, 2.138, -16.161], [-2.165, 5.253, -16.133], [-6.126, 2.778, -15.752], [-6.224, 5.265, -15.583], [-12.765, 2.264, -15.521], [-12.786, 5.82, -15.489], [-10.273, 5.228, -15.14], [-3.681, 2.158, -15.096], [-4.077, 4.478, -14.943], [-10.642, 1.347, -14.993], [-8.074, 0.396, -14.414], [-1.463, 3.554, -14.382], [-5.299, 0.714, -14.063], [-11.594, 3.789, -13.88], [-2.416, 0.192, -13.826], [-8.952, 3.144, -13.699], [-6.552, 4.502, -13.305], [-13.0, 1.453, -13.269], [-0.15, 5.249, -12.896], [-4.043, 2.788, -12.755], [-9.218, 5.317, -12.532], [-4.314, 5.337, -12.463], [-6.829, 2.038, -12.408], [-10.62, 1.642, -12.144], [-1.891, 1.629, -11.68], [-2.144, 4.49, -11.636], [-12.999, 4.702, -9.964], [-8.73, 4.697, -9.89], [-6.626, 3.039, -9.862], [-10.853, 3.064, -9.845], [-4.418, 4.604, -9.812], [-2.085, 3.192, -9.491], [-13.068, 6.144, -7.696], [-8.765, 6.167, -7.661], [-6.592, 1.538, -7.65], [-10.924, 1.551, -7.648], [-4.418, 0.01, -7.64], [-2.178, 1.453, -7.544], [-10.925, 3.09, -5.463], [-6.555, 3.09, -5.463], [-2.185, 3.09, -5.463], [-13.11, 4.635, -5.463], [-8.74, 4.635, -5.463], [-4.37, 4.635, -5.463], [-8.74, 0.0, -3.278], [-4.37, 0.0, -3.278], [-13.11, 0.0, -3.278], [-10.925, 1.545, -3.278], [-6.555, 1.545, -3.278], [-2.185, 1.545, -3.278], [-6.555, 3.09, -1.092], [-2.185, 3.09, -1.092], [-10.925, 3.09, -1.092], [-8.74, 4.635, -1.092], [-4.37, 4.635, -1.092], [0.0, 4.635, -1.092], [-4.37, 0.0, 1.092], [-13.11, 0.0, 1.092], [-8.74, 0.0, 1.092], [-6.555, 1.545, 1.092], [-2.185, 1.545, 1.092], [-10.925, 1.545, 1.092], [-2.185, 3.09, 3.278], [-10.925, 3.09, 3.278], [-6.555, 3.09, 3.278], [-4.37, 4.635, 3.278], [0.0, 4.635, 3.278], [-8.74, 4.635, 3.278], [-13.11, 0.0, 5.463], [-8.74, 0.0, 5.463], [-4.37, 0.0, 5.463], [-2.185, 1.545, 5.463], [-10.925, 1.545, 5.463], [-6.555, 1.545, 5.463], [-4.364, 4.618, 7.592], [-6.553, 3.114, 7.622], [-10.949, 3.068, 7.662], [-2.181, 3.095, 7.653], [-8.751, 4.611, 7.642], [-0.009, 4.615, 7.654], [-4.391, 0.108, 9.638], [-10.923, 1.375, 9.826], [-8.632, 6.141, 9.828], [-6.549, 1.65, 9.832], [-2.184, 1.606, 9.86], [-0.093, 6.085, 9.884], [-4.705, 4.901, 11.916], [-1.332, 4.91, 11.996], [-8.521, 4.95, 12.252], [-11.527, 2.164, 12.274], [-11.809, 5.788, 12.399], [-5.731, 2.325, 12.384], [-2.102, 2.148, 12.562], [-9.218, 1.202, 12.985], [-6.544, 0.152, 13.462], [-0.118, 3.217, 13.633], [-3.846, 0.701, 13.613], [-10.284, 3.728, 13.746], [-7.458, 3.208, 14.064], [-1.103, 0.377, 14.11], [-4.935, 4.343, 14.611], [-11.56, 1.283, 14.665], [-11.902, 5.157, 14.801], [-5.229, 2.044, 14.996], [-2.718, 2.738, 15.151], [-9.363, 2.05, 15.255], [-2.796, 5.202, 15.223], [-9.483, 5.787, 15.458], [-6.861, 5.108, 15.801], [-0.306, 2.103, 15.936], [-0.646, 4.432, 16.109], [-7.207, 1.226, 16.075], [-11.186, 3.391, 16.49], [-4.637, 0.233, 16.526], [-8.414, 3.656, 16.825], [-1.904, 0.616, 16.878], [-12.235, 0.33, 17.269], [-5.668, 3.341, 17.206], [-9.656, 1.294, 17.681], [-3.09, 4.324, 17.602], [-9.987, 5.146, 17.86], [-3.432, 2.042, 17.953], [-7.482, 2.067, 18.409], [-0.938, 5.183, 18.433], [-7.514, 5.774, 18.418], [-0.915, 2.724, 18.418], [-11.49, 2.068, 18.955], [-4.942, 5.124, 18.882], [-11.862, 4.368, 19.123], [-5.317, 1.241, 19.14], [-9.286, 3.37, 19.617], [-2.755, 0.203, 19.62], [-6.506, 3.688, 19.945], [-13.071, 0.615, 19.98], [-10.284, 0.212, 20.292], [-3.732, 3.329, 20.259], [-7.732, 1.255, 20.734], [-1.164, 4.358, 20.77], [-8.074, 5.13, 21.018], [-1.516, 2.065, 21.006], [-5.558, 2.055, 21.477], [-12.09, 5.157, 21.497], [-5.555, 5.798, 21.497], [-12.098, 2.735, 21.508], [-9.594, 2.056, 21.985], [-3.044, 5.146, 22.004], [-9.918, 4.347, 22.322], [-3.373, 1.283, 22.222], [-7.366, 3.307, 22.665], [-0.806, 0.259, 22.686], [-4.612, 3.661, 23.006], [-11.154, 0.603, 23.024], [-8.389, 0.312, 23.37], [-1.838, 3.403, 23.395], [-5.808, 1.257, 23.87], [-12.342, 4.38, 23.87]]}}, {"contact_face": "(10-10)", "contact_strains_percent": [-0.1, -4.5], "area_angstrom2": 108.0, "formula": "Al51Pd81Sb52Si33", "electron_barrier_eV": 0.89, "hole_barrier_eV": 0.68, "interface_energy_J_per_m2": 0.46, "k_mesh": [4, 2, 1], "largest_force_eV_per_angstrom": 0.044, "relaxation_settled": true, "thickest_mixed_layer_angstrom": 1.5, "contact_atoms": 114, "contact_atoms_over_3.6_angstrom_from_the_semiconductors": 69, "structure_from_the_learned_potential": {"lattice_angstrom": [[0.0, 6.18, 0.0], [-17.48, 0.0, 0.0], [5.161, 0.435, 41.962]], "species": ["Pd", "Pd", "Pd", "Pd", "Pd", "Pd", "Pd", "Pd", "Pd", "Pd", "Si", "Si", "Si", "Pd", "Pd", "Pd", "Pd", "Pd", "Al", "Al", "Pd", "Pd", "Pd", "Pd", "Pd", "Al", "Sb", "Sb", "Sb", "Sb", "Sb", "Sb", "Sb", "Al", "Sb", "Al", "Al", "Al", "Al", "Sb", "Al", "Al", "Sb", "Sb", "Sb", "Al", "Al", "Al", "Al", "Al", "Sb", "Sb", "Sb", "Sb", "Al", "Al", "Al", "Al", "Sb", "Sb", "Sb", "Sb", "Al", "Al", "Al", "Al", "Sb", "Sb", "Sb", "Sb", "Al", "Al", "Al", "Al", "Sb", "Sb", "Sb", "Sb", "Al", "Al", "Al", "Al", "Sb", "Sb", "Sb", "Sb", "Al", "Al", "Al", "Al", "Sb", "Sb", "Sb", "Sb", "Sb", "Sb", "Sb", "Sb", "Al", "Al", "Al", "Al", "Al", "Al", "Al", "Al", "Sb", "Sb", "Sb", "Sb", "Sb", "Al", "Sb", "Al", "Sb", "Al", "Al", "Sb", "Pd", "Al", "Al", "Al", "Sb", "Sb", "Sb", "Sb", "Al", "Pd", "Pd", "Pd", "Pd", "Pd", "Pd", "Pd", "Pd", "Pd", "Si", "Si", "Pd", "Si", "Si", "Si", "Pd", "Pd", "Pd", "Pd", "Pd", "Pd", "Pd", "Pd", "Pd", "Pd", "Si", "Si", "Si", "Si", "Si", "Pd", "Pd", "Pd", "Pd", "Pd", "Pd", "Pd", "Pd", "Pd", "Pd", "Si", "Si", "Si", "Si", "Si", "Pd", "Pd", "Pd", "Pd", "Pd", "Pd", "Pd", "Pd", "Pd", "Pd", "Si", "Si", "Si", "Si", "Si", "Pd", "Pd", "Pd", "Pd", "Pd", "Pd", "Pd", "Pd", "Pd", "Pd", "Si", "Si", "Si", "Si", "Si", "Pd", "Pd", "Pd", "Pd", "Pd", "Pd", "Pd", "Pd", "Pd", "Pd", "Si", "Si", "Si", "Si", "Si"], "cartesian_positions_angstrom": [[-13.09, 3.602, -15.254], [-2.534, 3.575, -15.223], [-6.182, 3.576, -15.231], [-16.599, 3.578, -15.184], [-9.569, 3.58, -15.2], [-4.358, 1.8, -14.199], [-11.373, 1.832, -14.065], [-14.797, 1.832, -14.05], [-0.823, 1.797, -13.96], [-7.884, 1.799, -13.956], [-4.358, 4.248, -13.778], [-11.344, 4.239, -13.652], [-14.826, 4.238, -13.633], [-13.086, 5.872, -13.493], [-2.665, 5.908, -13.476], [-6.047, 5.908, -13.477], [-9.676, 5.892, -13.436], [-16.5, 5.894, -13.422], [-0.875, 4.239, -13.371], [-7.827, 4.234, -13.364], [-13.071, 3.238, -12.132], [-2.927, 3.106, -12.123], [-9.81, 3.226, -12.079], [-16.384, 3.219, -12.077], [-5.778, 3.105, -12.114], [-4.357, 0.824, -11.818], [-11.342, 0.877, -11.559], [-14.819, 0.876, -11.55], [-1.187, 0.96, -11.51], [-7.524, 0.955, -11.507], [-4.36, 4.738, -10.072], [-8.766, 4.682, -9.915], [-17.431, 4.682, -9.917], [-11.048, 3.164, -9.839], [-13.106, 4.833, -9.801], [-15.156, 3.157, -9.833], [-6.62, 3.138, -9.77], [-2.099, 3.14, -9.774], [-4.368, 6.126, -7.676], [-10.92, 1.588, -7.662], [-17.436, 6.175, -7.652], [-8.782, 6.177, -7.652], [-6.542, 1.511, -7.654], [-2.188, 1.512, -7.659], [-15.294, 1.584, -7.658], [-13.107, 0.077, -7.555], [-10.925, 3.09, -5.463], [-6.555, 3.09, -5.463], [-2.185, 3.09, -5.463], [-15.295, 3.09, -5.463], [-13.11, 4.635, -5.463], [-8.74, 4.635, -5.463], [-4.37, 4.635, -5.463], [0.0, 4.635, -5.463], [-8.74, 0.0, -3.278], [-4.37, 0.0, -3.278], [0.0, 0.0, -3.278], [-13.11, 0.0, -3.278], [-10.925, 1.545, -3.278], [-6.555, 1.545, -3.278], [-2.185, 1.545, -3.278], [-15.295, 1.545, -3.278], [-6.555, 3.09, -1.092], [-2.185, 3.09, -1.092], [-15.295, 3.09, -1.092], [-10.925, 3.09, -1.092], [-8.74, 4.635, -1.092], [-4.37, 4.635, -1.092], [0.0, 4.635, -1.092], [-13.11, 4.635, -1.092], [-4.37, 0.0, 1.092], [0.0, 0.0, 1.092], [-13.11, 0.0, 1.092], [-8.74, 0.0, 1.092], [-6.555, 1.545, 1.092], [-2.185, 1.545, 1.092], [-15.295, 1.545, 1.092], [-10.925, 1.545, 1.092], [-2.185, 3.09, 3.278], [-15.295, 3.09, 3.278], [-10.925, 3.09, 3.278], [-6.555, 3.09, 3.278], [-4.37, 4.635, 3.278], [0.0, 4.635, 3.278], [-13.11, 4.635, 3.278], [-8.74, 4.635, 3.278], [0.0, 0.0, 5.463], [-13.11, 0.0, 5.463], [-8.74, 0.0, 5.463], [-4.37, 0.0, 5.463], [-2.185, 1.545, 5.463], [-15.295, 1.545, 5.463], [-10.925, 1.545, 5.463], [-6.555, 1.545, 5.463], [-4.375, 4.612, 7.639], [0.001, 4.636, 7.643], [-8.754, 4.638, 7.645], [-13.114, 4.621, 7.649], [-15.307, 3.087, 7.645], [-6.573, 3.081, 7.645], [-2.182, 3.078, 7.646], [-10.928, 3.085, 7.65], [-13.12, 0.033, 9.776], [-4.38, 6.176, 9.792], [-17.458, 6.18, 9.814], [-8.788, 6.187, 9.814], [-6.574, 1.506, 9.821], [-2.183, 1.507, 9.826], [-15.291, 1.564, 9.856], [-10.952, 1.572, 9.87], [-17.423, 4.546, 11.948], [-6.588, 3.111, 11.947], [-8.817, 4.556, 11.95], [-2.176, 3.104, 11.959], [-4.38, 4.612, 11.984], [-15.154, 3.086, 12.067], [-11.092, 3.092, 12.091], [-13.123, 4.839, 12.117], [-13.172, 2.362, 13.655], [-4.405, 0.045, 14.127], [-8.511, 6.036, 14.126], [-0.284, 5.997, 14.138], [-6.524, 1.671, 14.212], [-2.27, 1.649, 14.22], [-10.641, 1.545, 14.412], [-15.673, 1.548, 14.414], [-13.162, 6.157, 14.535], [-14.99, 3.993, 15.16], [-11.365, 3.99, 15.161], [-4.432, 3.904, 15.17], [-7.999, 3.852, 15.252], [-0.872, 3.841, 15.272], [-0.959, 0.15, 16.572], [-14.843, 0.153, 16.573], [-11.502, 0.155, 16.573], [-7.911, 0.147, 16.58], [-6.183, 4.687, 16.65], [-2.687, 4.687, 16.658], [-4.438, 0.109, 16.638], [-13.174, 4.629, 16.703], [-9.688, 4.733, 16.717], [-16.659, 4.732, 16.726], [-6.158, 2.28, 16.894], [-2.714, 2.276, 16.904], [-13.178, 2.288, 16.93], [-9.707, 2.277, 16.975], [-16.635, 2.273, 16.985], [-0.941, 3.985, 18.291], [-7.925, 3.984, 18.286], [-11.444, 4.012, 18.308], [-14.905, 4.013, 18.315], [-4.435, 3.976, 18.293], [-11.452, 1.651, 18.628], [-14.895, 1.651, 18.636], [-0.951, 1.638, 18.606], [-4.436, 1.632, 18.614], [-7.917, 1.639, 18.602], [-13.175, 6.105, 18.961], [-16.662, 6.102, 18.909], [-2.675, 6.078, 18.936], [-6.193, 6.077, 18.934], [-9.69, 6.099, 18.907], [-13.174, 2.989, 20.287], [-16.665, 2.99, 20.261], [-2.683, 2.973, 20.26], [-6.186, 2.972, 20.256], [-9.687, 2.989, 20.251], [-11.414, 4.76, 20.599], [-14.933, 4.761, 20.606], [-0.934, 4.752, 20.579], [-4.434, 4.746, 20.572], [-7.926, 4.753, 20.571], [-11.418, 0.893, 20.95], [-14.935, 0.892, 20.959], [-0.922, 0.886, 20.94], [-4.438, 0.88, 20.934], [-7.946, 0.888, 20.93], [-13.172, 5.442, 22.476], [-16.673, 5.437, 22.503], [-2.689, 5.439, 22.463], [-6.192, 5.438, 22.466], [-9.674, 5.44, 22.481], [-13.167, 1.676, 22.504], [-16.672, 1.677, 22.516], [-2.691, 1.672, 22.483], [-6.183, 1.673, 22.482], [-9.68, 1.677, 22.498], [-11.42, 3.315, 22.54], [-14.92, 3.308, 22.539], [-0.944, 3.307, 22.52], [-4.44, 3.312, 22.518], [-7.934, 3.304, 22.51], [-11.418, 0.859, 24.043], [-14.913, 0.86, 24.046], [-0.952, 0.86, 24.037], [-4.442, 0.858, 24.026], [-7.926, 0.868, 24.027], [-11.433, 4.74, 24.481], [-14.881, 4.738, 24.466], [-0.973, 4.737, 24.454], [-4.413, 4.74, 24.462], [-7.922, 4.744, 24.423], [-13.152, 2.93, 24.782], [-16.674, 2.972, 24.769], [-2.706, 2.931, 24.761], [-6.173, 2.954, 24.77], [-9.678, 2.951, 24.78], [-13.138, 6.094, 26.101], [-16.677, 6.043, 26.047], [-2.722, 6.102, 26.09], [-6.168, 6.068, 26.046], [-9.686, 6.071, 26.054], [-11.419, 1.625, 26.377], [-14.86, 1.617, 26.335], [-1.007, 1.621, 26.327], [-4.435, 1.628, 26.359], [-7.927, 1.624, 26.311]]}, "structure_relaxed_in_r2scan": {"lattice_angstrom": [[0.0, 6.18, 0.0], [-17.48, 0.0, 0.0], [5.166, 0.468, 41.957]], "species": ["Pd", "Pd", "Pd", "Pd", "Pd", "Pd", "Pd", "Pd", "Pd", "Pd", "Si", "Si", "Si", "Pd", "Pd", "Pd", "Pd", "Pd", "Al", "Al", "Pd", "Pd", "Pd", "Pd", "Pd", "Al", "Sb", "Sb", "Sb", "Sb", "Sb", "Sb", "Sb", "Al", "Sb", "Al", "Al", "Al", "Al", "Sb", "Al", "Al", "Sb", "Sb", "Sb", "Al", "Al", "Al", "Al", "Al", "Sb", "Sb", "Sb", "Sb", "Al", "Al", "Al", "Al", "Sb", "Sb", "Sb", "Sb", "Al", "Al", "Al", "Al", "Sb", "Sb", "Sb", "Sb", "Al", "Al", "Al", "Al", "Sb", "Sb", "Sb", "Sb", "Al", "Al", "Al", "Al", "Sb", "Sb", "Sb", "Sb", "Al", "Al", "Al", "Al", "Sb", "Sb", "Sb", "Sb", "Sb", "Sb", "Sb", "Sb", "Al", "Al", "Al", "Al", "Al", "Al", "Al", "Al", "Sb", "Sb", "Sb", "Sb", "Sb", "Al", "Sb", "Al", "Sb", "Al", "Al", "Sb", "Pd", "Al", "Al", "Al", "Sb", "Sb", "Sb", "Sb", "Al", "Pd", "Pd", "Pd", "Pd", "Pd", "Pd", "Pd", "Pd", "Pd", "Si", "Si", "Pd", "Si", "Si", "Si", "Pd", "Pd", "Pd", "Pd", "Pd", "Pd", "Pd", "Pd", "Pd", "Pd", "Si", "Si", "Si", "Si", "Si", "Pd", "Pd", "Pd", "Pd", "Pd", "Pd", "Pd", "Pd", "Pd", "Pd", "Si", "Si", "Si", "Si", "Si", "Pd", "Pd", "Pd", "Pd", "Pd", "Pd", "Pd", "Pd", "Pd", "Pd", "Si", "Si", "Si", "Si", "Si", "Pd", "Pd", "Pd", "Pd", "Pd", "Pd", "Pd", "Pd", "Pd", "Pd", "Si", "Si", "Si", "Si", "Si", "Pd", "Pd", "Pd", "Pd", "Pd", "Pd", "Pd", "Pd", "Pd", "Pd", "Si", "Si", "Si", "Si", "Si"], "cartesian_positions_angstrom": [[-13.091, 3.561, -15.246], [-2.522, 3.514, -15.218], [-6.193, 3.514, -15.225], [-16.575, 3.534, -15.184], [-9.609, 3.534, -15.199], [-4.36, 1.74, -14.227], [-11.388, 1.776, -14.04], [-14.793, 1.774, -14.037], [-0.784, 1.73, -13.956], [-7.926, 1.733, -13.956], [-4.36, 4.185, -13.817], [-11.367, 4.163, -13.642], [-14.812, 4.163, -13.636], [-13.089, 5.794, -13.424], [-2.673, 5.838, -13.539], [-6.044, 5.837, -13.542], [-9.707, 5.835, -13.449], [-16.477, 5.834, -13.441], [-0.861, 4.187, -13.418], [-7.849, 4.184, -13.421], [-13.088, 3.116, -11.953], [-2.909, 3.075, -12.162], [-9.802, 3.222, -12.065], [-16.386, 3.223, -12.066], [-5.802, 3.075, -12.155], [-4.36, 0.706, -11.868], [-11.311, 0.847, -11.513], [-14.87, 0.852, -11.51], [-1.328, 0.865, -11.514], [-7.39, 0.862, -11.515], [-4.363, 4.736, -10.035], [-8.77, 4.657, -9.902], [-17.432, 4.651, -9.906], [-11.124, 3.174, -9.917], [-13.104, 4.999, -9.819], [-15.079, 3.17, -9.91], [-6.606, 3.098, -9.808], [-2.12, 3.097, -9.81], [-4.367, 6.125, -7.676], [-10.934, 1.648, -7.689], [-17.41, 6.188, -7.667], [-8.804, 6.191, -7.664], [-6.557, 1.519, -7.649], [-2.176, 1.519, -7.65], [-15.279, 1.643, -7.685], [-13.105, 0.131, -7.506], [-10.925, 3.09, -5.463], [-6.555, 3.09, -5.463], [-2.185, 3.09, -5.463], [-15.295, 3.09, -5.463], [-13.11, 4.635, -5.463], [-8.74, 4.635, -5.463], [-4.37, 4.635, -5.463], [0.0, 4.635, -5.463], [-8.74, 0.0, -3.278], [-4.37, 0.0, -3.278], [0.0, 0.0, -3.278], [-13.11, 0.0, -3.278], [-10.925, 1.545, -3.278], [-6.555, 1.545, -3.278], [-2.185, 1.545, -3.278], [-15.295, 1.545, -3.278], [-6.555, 3.09, -1.092], [-2.185, 3.09, -1.092], [-15.295, 3.09, -1.092], [-10.925, 3.09, -1.092], [-8.74, 4.635, -1.092], [-4.37, 4.635, -1.092], [0.0, 4.635, -1.092], [-13.11, 4.635, -1.092], [-4.37, 0.0, 1.092], [0.0, 0.0, 1.092], [-13.11, 0.0, 1.092], [-8.74, 0.0, 1.092], [-6.555, 1.545, 1.092], [-2.185, 1.545, 1.092], [-15.295, 1.545, 1.092], [-10.925, 1.545, 1.092], [-2.185, 3.09, 3.278], [-15.295, 3.09, 3.278], [-10.925, 3.09, 3.278], [-6.555, 3.09, 3.278], [-4.37, 4.635, 3.278], [0.0, 4.635, 3.278], [-13.11, 4.635, 3.278], [-8.74, 4.635, 3.278], [0.0, 0.0, 5.463], [-13.11, 0.0, 5.463], [-8.74, 0.0, 5.463], [-4.37, 0.0, 5.463], [-2.185, 1.545, 5.463], [-15.295, 1.545, 5.463], [-10.925, 1.545, 5.463], [-6.555, 1.545, 5.463], [-4.377, 4.605, 7.631], [0.0, 4.621, 7.631], [-8.757, 4.62, 7.631], [-13.118, 4.627, 7.659], [-15.297, 3.08, 7.658], [-6.568, 3.073, 7.652], [-2.187, 3.072, 7.655], [-10.94, 3.079, 7.659], [-13.124, 0.02, 9.817], [-4.381, 6.139, 9.809], [-17.461, 6.179, 9.796], [-8.793, 6.177, 9.797], [-6.573, 1.484, 9.814], [-2.195, 1.492, 9.826], [-15.294, 1.564, 9.871], [-10.958, 1.568, 9.875], [-17.447, 4.551, 11.92], [-6.61, 3.066, 11.959], [-8.819, 4.545, 11.918], [-2.168, 3.064, 11.986], [-4.389, 4.558, 11.995], [-15.204, 3.102, 12.089], [-11.066, 3.099, 12.101], [-13.134, 4.843, 12.187], [-13.148, 2.312, 13.479], [-4.415, 0.004, 14.129], [-8.568, 5.988, 14.136], [-0.224, 5.97, 14.153], [-6.536, 1.623, 14.232], [-2.276, 1.601, 14.259], [-10.621, 1.56, 14.41], [-15.674, 1.566, 14.4], [-13.16, 6.172, 14.629], [-14.915, 3.964, 15.194], [-11.416, 3.956, 15.204], [-4.415, 3.883, 15.166], [-7.959, 3.828, 15.243], [-0.918, 3.824, 15.247], [-0.964, 0.142, 16.549], [-14.869, 0.158, 16.57], [-11.474, 0.16, 16.57], [-7.888, 0.144, 16.549], [-6.161, 4.663, 16.673], [-2.696, 4.663, 16.698], [-4.427, 0.1, 16.632], [-13.172, 4.648, 16.799], [-9.668, 4.72, 16.697], [-16.668, 4.713, 16.692], [-6.142, 2.263, 16.902], [-2.708, 2.258, 16.931], [-13.176, 2.273, 17.012], [-9.694, 2.273, 16.969], [-16.647, 2.272, 16.96], [-0.918, 3.984, 18.292], [-7.93, 3.982, 18.281], [-11.416, 4.019, 18.33], [-14.934, 4.017, 18.334], [-4.432, 3.96, 18.308], [-11.43, 1.658, 18.625], [-14.919, 1.658, 18.634], [-0.947, 1.641, 18.607], [-4.438, 1.618, 18.622], [-7.896, 1.644, 18.594], [-13.176, 6.127, 18.925], [-16.674, 6.128, 18.884], [-2.665, 6.079, 18.924], [-6.19, 6.075, 18.916], [-9.662, 6.128, 18.879], [-13.177, 3.076, 20.313], [-16.67, 3.084, 20.326], [-2.674, 3.061, 20.311], [-6.187, 3.062, 20.308], [-9.67, 3.077, 20.303], [-11.423, 4.811, 20.604], [-14.937, 4.814, 20.616], [-0.938, 4.806, 20.587], [-4.434, 4.799, 20.577], [-7.913, 4.804, 20.572], [-11.418, 0.948, 20.928], [-14.937, 0.947, 20.945], [-0.912, 0.938, 20.935], [-4.439, 0.934, 20.926], [-7.93, 0.939, 20.917], [-13.17, 5.479, 22.406], [-16.665, 5.479, 22.462], [-2.684, 5.479, 22.402], [-6.186, 5.479, 22.426], [-9.674, 5.476, 22.399], [-13.163, 1.712, 22.496], [-16.67, 1.717, 22.53], [-2.689, 1.713, 22.48], [-6.181, 1.714, 22.485], [-9.674, 1.714, 22.484], [-11.419, 3.349, 22.554], [-14.91, 3.346, 22.567], [-0.939, 3.349, 22.556], [-4.438, 3.351, 22.537], [-7.931, 3.347, 22.537], [-11.409, 0.854, 24.003], [-14.898, 0.859, 24.021], [-0.96, 0.862, 24.014], [-4.439, 0.862, 23.995], [-7.932, 0.87, 23.992], [-11.417, 4.75, 24.491], [-14.877, 4.754, 24.487], [-0.977, 4.755, 24.479], [-4.438, 4.755, 24.475], [-7.928, 4.763, 24.438], [-13.134, 2.93, 24.783], [-16.669, 2.966, 24.776], [-2.72, 2.943, 24.762], [-6.181, 2.946, 24.762], [-9.674, 2.944, 24.77], [-13.117, 6.054, 26.076], [-16.673, 6.04, 26.029], [-2.738, 6.058, 26.068], [-6.185, 6.059, 26.037], [-9.668, 6.057, 26.042], [-11.406, 1.613, 26.338], [-14.837, 1.594, 26.314], [-1.027, 1.596, 26.309], [-4.446, 1.616, 26.329], [-7.925, 1.613, 26.296]]}}, {"contact_face": "(10-11)", "contact_strains_percent": [-0.8, -4.5], "area_angstrom2": 81.0, "formula": "Al40Pd48Sb39Si19", "electron_barrier_eV": 1.07, "hole_barrier_eV": 0.51, "interface_energy_J_per_m2": 0.44, "k_mesh": [4, 2, 1], "largest_force_eV_per_angstrom": 0.118, "relaxation_settled": true, "thickest_mixed_layer_angstrom": 1.7, "contact_atoms": 67, "contact_atoms_over_3.6_angstrom_from_the_semiconductors": 33, "structure_from_the_learned_potential": {"lattice_angstrom": [[0.0, 6.18, 0.0], [-13.11, 0.0, 0.0], [5.323, 0.367, 39.451]], "species": ["Si", "Si", "Si", "Pd", "Si", "Si", "Si", "Pd", "Pd", "Pd", "Pd", "Pd", "Pd", "Pd", "Pd", "Pd", "Pd", "Al", "Al", "Al", "Sb", "Al", "Pd", "Sb", "Sb", "Pd", "Al", "Sb", "Sb", "Sb", "Al", "Al", "Al", "Sb", "Al", "Sb", "Al", "Sb", "Al", "Al", "Al", "Sb", "Sb", "Sb", "Al", "Al", "Al", "Sb", "Sb", "Sb", "Al", "Al", "Al", "Sb", "Sb", "Sb", "Al", "Al", "Al", "Sb", "Sb", "Sb", "Al", "Al", "Al", "Sb", "Sb", "Sb", "Al", "Al", "Al", "Sb", "Sb", "Sb", "Al", "Sb", "Al", "Sb", "Sb", "Al", "Sb", "Al", "Sb", "Al", "Al", "Sb", "Al", "Al", "Sb", "Sb", "Sb", "Al", "Sb", "Sb", "Al", "Sb", "Al", "Pd", "Pd", "Pd", "Pd", "Si", "Pd", "Pd", "Al", "Pd", "Pd", "Pd", "Pd", "Pd", "Si", "Si", "Pd", "Si", "Si", "Pd", "Pd", "Pd", "Si", "Si", "Pd", "Pd", "Pd", "Pd", "Pd", "Pd", "Pd", "Pd", "Si", "Si", "Pd", "Pd", "Si", "Si", "Si", "Si", "Pd", "Pd", "Pd", "Pd", "Pd", "Pd", "Pd", "Pd", "Pd", "Pd"], "cartesian_positions_angstrom": [[-2.848, 5.008, -15.957], [-9.339, 1.914, -16.013], [-5.432, 1.934, -15.516], [-11.982, 1.23, -15.619], [-11.905, 4.924, -15.466], [-7.744, 5.093, -15.088], [-1.252, 1.894, -15.128], [-5.164, 4.329, -15.177], [-0.954, 5.749, -14.79], [-10.174, 3.481, -14.37], [-7.427, 2.934, -14.283], [-3.452, 0.838, -14.301], [-12.94, 3.319, -13.912], [-6.252, 0.327, -13.855], [-9.134, 0.759, -13.772], [-2.594, 3.65, -13.619], [-11.552, 5.622, -13.15], [-4.988, 2.663, -13.015], [-4.265, 5.232, -12.746], [-9.066, 4.753, -12.578], [-11.24, 1.945, -12.422], [-0.897, 5.213, -12.371], [-6.574, 4.405, -11.852], [-2.333, 1.539, -11.831], [-7.556, 1.448, -11.785], [-4.956, 0.896, -11.267], [-10.921, 3.053, -9.926], [-13.072, 4.676, -9.875], [-8.656, 4.512, -9.85], [-4.337, 4.761, -9.808], [-6.33, 2.956, -9.769], [-2.172, 3.175, -9.711], [-8.769, 6.157, -7.691], [-10.933, 1.543, -7.7], [-0.007, 6.189, -7.662], [-2.188, 1.542, -7.613], [-4.376, 0.036, -7.586], [-6.578, 1.491, -7.591], [-10.925, 3.09, -5.463], [-6.555, 3.09, -5.463], [-2.185, 3.09, -5.463], [-13.11, 4.635, -5.463], [-8.74, 4.635, -5.463], [-4.37, 4.635, -5.463], [-8.74, 0.0, -3.278], [-4.37, 0.0, -3.278], [-13.11, 0.0, -3.278], [-10.925, 1.545, -3.278], [-6.555, 1.545, -3.278], [-2.185, 1.545, -3.278], [-6.555, 3.09, -1.092], [-2.185, 3.09, -1.092], [-10.925, 3.09, -1.092], [-8.74, 4.635, -1.092], [-4.37, 4.635, -1.092], [0.0, 4.635, -1.092], [-4.37, 0.0, 1.092], [-13.11, 0.0, 1.092], [-8.74, 0.0, 1.092], [-6.555, 1.545, 1.092], [-2.185, 1.545, 1.092], [-10.925, 1.545, 1.092], [-2.185, 3.09, 3.278], [-10.925, 3.09, 3.278], [-6.555, 3.09, 3.278], [-4.37, 4.635, 3.278], [0.0, 4.635, 3.278], [-8.74, 4.635, 3.278], [-13.11, 0.0, 5.463], [-8.74, 0.0, 5.463], [-4.37, 0.0, 5.463], [-2.185, 1.545, 5.463], [-10.925, 1.545, 5.463], [-6.555, 1.545, 5.463], [-2.157, 3.138, 7.587], [-4.392, 4.591, 7.602], [-6.615, 3.097, 7.624], [-13.054, 4.647, 7.665], [-8.786, 4.659, 7.702], [-10.91, 3.042, 7.715], [-2.173, 1.475, 9.666], [-4.388, 6.184, 9.723], [-6.619, 1.44, 9.733], [-13.012, 0.1, 9.796], [-8.834, 6.162, 9.948], [-10.888, 1.688, 10.06], [-2.14, 3.111, 11.709], [-6.705, 3.14, 11.736], [-4.397, 4.492, 11.777], [-0.006, 4.707, 11.954], [-8.698, 4.806, 12.31], [-10.912, 3.221, 12.465], [-1.6, 1.776, 13.943], [-10.691, 0.871, 14.054], [-4.866, 5.245, 14.215], [-7.196, 2.076, 14.213], [-0.64, 5.237, 14.501], [-7.208, 4.733, 14.717], [-12.435, 2.939, 14.823], [-9.632, 3.095, 15.168], [-2.9, 6.129, 15.41], [-3.691, 2.147, 15.831], [-5.626, 0.794, 15.836], [-8.563, 0.583, 15.978], [-11.272, 4.764, 16.04], [-1.804, 3.595, 16.06], [-4.651, 4.187, 16.481], [-11.22, 1.007, 16.694], [-0.494, 5.927, 16.947], [-7.138, 2.986, 16.911], [-0.206, 2.188, 17.194], [-6.933, 5.338, 17.187], [-9.295, 4.696, 17.706], [-9.318, 2.243, 17.614], [-2.713, 5.246, 17.716], [-2.533, 1.53, 17.892], [-4.902, 6.166, 18.451], [-11.477, 3.11, 18.49], [-5.393, 2.262, 18.34], [-11.966, 5.382, 18.575], [-7.532, 0.92, 18.848], [-0.989, 3.934, 18.938], [-10.273, 0.644, 19.314], [-3.759, 3.682, 19.276], [-6.543, 4.142, 19.538], [-13.104, 1.087, 19.623], [-9.046, 3.03, 20.047], [-2.496, 6.074, 20.157], [-8.725, 5.345, 20.344], [-2.21, 2.252, 20.437], [-11.17, 4.708, 20.898], [-4.69, 1.572, 20.81], [-11.23, 2.24, 20.852], [-4.679, 5.313, 20.823], [-7.196, 2.256, 21.301], [-0.59, 5.38, 21.302], [-6.853, 6.134, 21.559], [-0.277, 3.102, 21.62], [-9.43, 0.978, 22.06], [-2.816, 4.051, 22.186], [-12.239, 0.616, 22.454], [-5.619, 3.7, 22.326], [-8.398, 4.07, 22.682], [-1.902, 1.129, 22.779], [-10.971, 3.078, 23.151], [-4.417, 6.12, 23.198]]}, "structure_relaxed_in_r2scan": {"lattice_angstrom": [[0.0, 6.18, 0.0], [-13.11, 0.0, 0.0], [5.359, 0.367, 39.429]], "species": ["Si", "Si", "Si", "Pd", "Si", "Si", "Si", "Pd", "Pd", "Pd", "Pd", "Pd", "Pd", "Pd", "Pd", "Pd", "Pd", "Al", "Al", "Al", "Sb", "Al", "Pd", "Sb", "Sb", "Pd", "Al", "Sb", "Sb", "Sb", "Al", "Al", "Al", "Sb", "Al", "Sb", "Al", "Sb", "Al", "Al", "Al", "Sb", "Sb", "Sb", "Al", "Al", "Al", "Sb", "Sb", "Sb", "Al", "Al", "Al", "Sb", "Sb", "Sb", "Al", "Al", "Al", "Sb", "Sb", "Sb", "Al", "Al", "Al", "Sb", "Sb", "Sb", "Al", "Al", "Al", "Sb", "Sb", "Sb", "Al", "Sb", "Al", "Sb", "Sb", "Al", "Sb", "Al", "Sb", "Al", "Al", "Sb", "Al", "Al", "Sb", "Sb", "Sb", "Al", "Sb", "Sb", "Al", "Sb", "Al", "Pd", "Pd", "Pd", "Pd", "Si", "Pd", "Pd", "Al", "Pd", "Pd", "Pd", "Pd", "Pd", "Si", "Si", "Pd", "Si", "Si", "Pd", "Pd", "Pd", "Si", "Si", "Pd", "Pd", "Pd", "Pd", "Pd", "Pd", "Pd", "Pd", "Si", "Si", "Pd", "Pd", "Si", "Si", "Si", "Si", "Pd", "Pd", "Pd", "Pd", "Pd", "Pd", "Pd", "Pd", "Pd", "Pd"], "cartesian_positions_angstrom": [[-2.873, 4.997, -15.928], [-9.417, 1.892, -15.984], [-5.441, 1.962, -15.476], [-12.031, 1.248, -15.639], [-11.961, 4.934, -15.472], [-7.72, 5.061, -15.166], [-1.292, 1.912, -15.116], [-5.182, 4.326, -15.163], [-0.995, 5.771, -14.753], [-10.224, 3.488, -14.382], [-7.441, 2.972, -14.217], [-3.503, 0.868, -14.263], [-12.96, 3.342, -13.887], [-6.298, 0.347, -13.896], [-9.124, 0.805, -13.741], [-2.583, 3.64, -13.599], [-11.564, 5.676, -13.209], [-5.078, 2.662, -12.969], [-4.278, 5.198, -12.814], [-9.03, 4.737, -12.668], [-11.233, 1.958, -12.422], [-0.915, 5.238, -12.339], [-6.57, 4.571, -11.785], [-2.301, 1.581, -11.808], [-7.6, 1.046, -11.583], [-4.898, 0.828, -11.306], [-10.925, 3.035, -9.948], [-13.07, 4.662, -9.847], [-8.596, 4.424, -9.858], [-4.337, 4.793, -9.767], [-6.244, 2.855, -9.94], [-2.188, 3.191, -9.697], [-8.715, 6.15, -7.715], [-10.9, 1.538, -7.704], [0.006, 6.195, -7.659], [-2.181, 1.548, -7.605], [-4.385, 0.058, -7.566], [-6.556, 1.548, -7.621], [-10.925, 3.09, -5.463], [-6.555, 3.09, -5.463], [-2.185, 3.09, -5.463], [-13.11, 4.635, -5.463], [-8.74, 4.635, -5.463], [-4.37, 4.635, -5.463], [-8.74, 0.0, -3.278], [-4.37, 0.0, -3.278], [-13.11, 0.0, -3.278], [-10.925, 1.545, -3.278], [-6.555, 1.545, -3.278], [-2.185, 1.545, -3.278], [-6.555, 3.09, -1.092], [-2.185, 3.09, -1.092], [-10.925, 3.09, -1.092], [-8.74, 4.635, -1.092], [-4.37, 4.635, -1.092], [0.0, 4.635, -1.092], [-4.37, 0.0, 1.092], [-13.11, 0.0, 1.092], [-8.74, 0.0, 1.092], [-6.555, 1.545, 1.092], [-2.185, 1.545, 1.092], [-10.925, 1.545, 1.092], [-2.185, 3.09, 3.278], [-10.925, 3.09, 3.278], [-6.555, 3.09, 3.278], [-4.37, 4.635, 3.278], [0.0, 4.635, 3.278], [-8.74, 4.635, 3.278], [-13.11, 0.0, 5.463], [-8.74, 0.0, 5.463], [-4.37, 0.0, 5.463], [-2.185, 1.545, 5.463], [-10.925, 1.545, 5.463], [-6.555, 1.545, 5.463], [-2.157, 3.122, 7.602], [-4.381, 4.599, 7.599], [-6.601, 3.109, 7.614], [-13.066, 4.652, 7.664], [-8.781, 4.657, 7.683], [-10.913, 3.055, 7.701], [-2.177, 1.465, 9.679], [-4.398, 6.179, 9.73], [-6.613, 1.457, 9.697], [-13.011, 0.086, 9.818], [-8.829, 6.186, 9.912], [-10.897, 1.707, 10.04], [-2.156, 3.089, 11.73], [-6.719, 3.104, 11.741], [-4.424, 4.474, 11.781], [-0.01, 4.667, 11.97], [-8.653, 4.848, 12.256], [-10.839, 3.243, 12.451], [-1.548, 1.757, 13.94], [-10.725, 0.916, 14.018], [-4.845, 5.291, 14.237], [-7.262, 2.062, 14.195], [-0.606, 5.287, 14.518], [-7.205, 4.751, 14.747], [-12.434, 2.994, 14.816], [-9.633, 3.073, 15.168], [-2.898, 6.144, 15.447], [-3.671, 2.137, 15.858], [-5.656, 0.847, 15.843], [-8.566, 0.573, 16.047], [-11.23, 4.794, 16.046], [-1.788, 3.594, 16.036], [-4.63, 4.167, 16.48], [-11.221, 1.035, 16.667], [-0.507, 5.942, 16.982], [-7.148, 2.99, 16.927], [-0.206, 2.183, 17.207], [-6.919, 5.344, 17.194], [-9.268, 4.666, 17.743], [-9.33, 2.248, 17.655], [-2.715, 5.236, 17.736], [-2.512, 1.531, 17.913], [-4.907, 6.161, 18.464], [-11.494, 3.092, 18.539], [-5.422, 2.249, 18.375], [-11.959, 5.357, 18.555], [-7.546, 0.918, 18.854], [-1.002, 3.918, 18.934], [-10.28, 0.641, 19.291], [-3.768, 3.666, 19.281], [-6.549, 4.13, 19.561], [-13.088, 1.032, 19.668], [-9.057, 3.03, 20.088], [-2.492, 6.059, 20.164], [-8.734, 5.349, 20.336], [-2.199, 2.239, 20.433], [-11.196, 4.73, 20.89], [-4.644, 1.566, 20.853], [-11.235, 2.223, 20.866], [-4.684, 5.315, 20.821], [-7.21, 2.257, 21.346], [-0.621, 5.377, 21.368], [-6.849, 6.139, 21.544], [-0.279, 3.104, 21.612], [-9.436, 0.946, 22.046], [-2.857, 4.008, 22.144], [-12.246, 0.616, 22.483], [-5.628, 3.715, 22.309], [-8.387, 4.078, 22.704], [-1.914, 1.182, 22.807], [-10.961, 3.073, 23.117], [-4.409, 6.094, 23.215]]}}, {"contact_face": "(10-10)", "contact_strains_percent": [-4.5, -6.4], "area_angstrom2": 81.0, "formula": "Al37Pd59Sb36Si24", "electron_barrier_eV": 1.05, "hole_barrier_eV": 0.52, "interface_energy_J_per_m2": 0.43, "rough_electron_barriers_at_the_semiconductors_upper_and_lower_faces_from_the_field_in_its_middle_eV": [0.92, 1.18], "k_mesh": [4, 2, 1], "largest_force_eV_per_angstrom": 0.092, "relaxation_settled": true, "thickest_mixed_layer_angstrom": 1.3, "contact_atoms": 83, "contact_atoms_over_3.6_angstrom_from_the_semiconductors": 51, "structure_from_the_learned_potential": {"lattice_angstrom": [[0.0, 6.18, 0.0], [-13.11, 0.0, 0.0], [-6.035, -1.161, 39.356]], "species": ["Pd", "Pd", "Pd", "Pd", "Si", "Si", "Si", "Si", "Pd", "Pd", "Pd", "Pd", "Pd", "Pd", "Pd", "Pd", "Al", "Al", "Al", "Al", "Sb", "Sb", "Sb", "Pd", "Sb", "Sb", "Sb", "Al", "Al", "Al", "Al", "Al", "Al", "Sb", "Sb", "Sb", "Al", "Al", "Al", "Sb", "Sb", "Sb", "Al", "Al", "Al", "Sb", "Sb", "Sb", "Al", "Al", "Al", "Sb", "Sb", "Sb", "Al", "Al", "Al", "Sb", "Sb", "Sb", "Al", "Al", "Al", "Sb", "Sb", "Sb", "Al", "Al", "Al", "Sb", "Sb", "Sb", "Al", "Sb", "Al", "Al", "Sb", "Sb", "Sb", "Sb", "Sb", "Al", "Al", "Al", "Sb", "Sb", "Sb", "Pd", "Pd", "Al", "Al", "Al", "Pd", "Pd", "Pd", "Pd", "Pd", "Pd", "Pd", "Pd", "Si", "Si", "Si", "Si", "Pd", "Pd", "Pd", "Pd", "Pd", "Pd", "Pd", "Pd", "Si", "Si", "Si", "Si", "Pd", "Pd", "Pd", "Pd", "Pd", "Pd", "Pd", "Pd", "Si", "Si", "Si", "Si", "Pd", "Pd", "Pd", "Pd", "Pd", "Pd", "Pd", "Pd", "Si", "Si", "Si", "Si", "Pd", "Pd", "Pd", "Pd", "Pd", "Pd", "Pd", "Pd", "Si", "Si", "Si", "Si", "Pd", "Pd", "Pd", "Pd"], "cartesian_positions_angstrom": [[-11.541, 4.876, -15.368], [-1.539, 4.877, -15.354], [-4.841, 4.933, -14.944], [-8.229, 4.937, -14.965], [-11.554, 2.571, -15.032], [-1.52, 2.57, -15.03], [-4.869, 2.581, -14.755], [-8.201, 2.581, -14.768], [-13.094, 0.817, -14.622], [-6.533, 0.894, -14.432], [-3.158, 0.889, -14.491], [-9.916, 0.889, -14.496], [-3.016, 3.528, -13.347], [-10.051, 3.534, -13.36], [-6.549, 3.464, -13.224], [-13.086, 3.334, -13.237], [-11.63, 5.479, -12.952], [-1.442, 5.477, -12.942], [-8.541, 5.642, -12.521], [-4.548, 5.653, -12.512], [-6.55, 1.2, -11.739], [-2.631, 1.472, -11.729], [-10.451, 1.485, -11.739], [-13.093, 0.798, -11.668], [-13.105, 4.765, -9.98], [-8.705, 4.635, -9.906], [-4.395, 4.633, -9.909], [-6.552, 3.064, -9.789], [-10.922, 3.19, -9.696], [-2.18, 3.191, -9.699], [-8.728, 6.162, -7.677], [-4.381, 6.162, -7.679], [-13.108, 6.161, -7.658], [-10.928, 1.523, -7.62], [-2.175, 1.521, -7.621], [-6.554, 1.525, -7.616], [-10.925, 3.09, -5.463], [-6.555, 3.09, -5.463], [-2.185, 3.09, -5.463], [-13.11, 4.635, -5.463], [-8.74, 4.635, -5.463], [-4.37, 4.635, -5.463], [-8.74, 0.0, -3.278], [-4.37, 0.0, -3.278], [-13.11, 0.0, -3.278], [-10.925, 1.545, -3.278], [-6.555, 1.545, -3.278], [-2.185, 1.545, -3.278], [-6.555, 3.09, -1.092], [-2.185, 3.09, -1.092], [-10.925, 3.09, -1.092], [-8.74, 4.635, -1.092], [-4.37, 4.635, -1.092], [0.0, 4.635, -1.092], [-4.37, 0.0, 1.092], [-13.11, 0.0, 1.092], [-8.74, 0.0, 1.092], [-6.555, 1.545, 1.092], [-2.185, 1.545, 1.092], [-10.925, 1.545, 1.092], [-2.185, 3.09, 3.278], [-10.925, 3.09, 3.278], [-6.555, 3.09, 3.278], [-4.37, 4.635, 3.278], [0.0, 4.635, 3.278], [-8.74, 4.635, 3.278], [-13.11, 0.0, 5.463], [-8.74, 0.0, 5.463], [-4.37, 0.0, 5.463], [-2.185, 1.545, 5.463], [-10.925, 1.545, 5.463], [-6.555, 1.545, 5.463], [-10.929, 3.313, 7.436], [-4.37, 4.451, 7.525], [-6.628, 3.058, 7.663], [-2.114, 3.06, 7.662], [-8.731, 4.754, 7.752], [-0.012, 4.757, 7.754], [-10.922, 1.884, 9.636], [-6.483, 1.275, 9.704], [-2.261, 1.276, 9.699], [-4.37, 5.819, 9.757], [-8.916, 0.092, 10.102], [-12.936, 0.1, 10.097], [-8.114, 3.852, 11.45], [-0.622, 3.862, 11.456], [-4.384, 3.784, 11.694], [-4.389, 1.152, 11.808], [-10.928, 3.851, 11.804], [-10.913, 1.435, 12.298], [-7.13, 1.366, 12.408], [-1.617, 1.37, 12.386], [-12.728, 5.952, 12.648], [-9.114, 5.936, 12.657], [-6.184, 5.293, 12.922], [-2.582, 5.299, 12.908], [-12.722, 2.708, 13.787], [-9.121, 2.722, 13.789], [-6.018, 2.817, 14.16], [-2.751, 2.814, 14.142], [-10.925, 4.459, 14.178], [-4.383, 4.532, 14.582], [-1.031, 4.489, 14.574], [-7.721, 4.498, 14.616], [-4.394, 0.651, 14.714], [-10.911, 0.594, 14.681], [-7.606, 0.646, 14.859], [-1.154, 0.644, 14.82], [-9.317, 5.195, 16.433], [-12.546, 5.206, 16.375], [-2.747, 5.189, 16.45], [-6.005, 5.194, 16.508], [-9.337, 1.374, 16.386], [-12.536, 1.37, 16.348], [-2.754, 1.375, 16.434], [-5.983, 1.366, 16.481], [-7.677, 3.015, 16.517], [-10.94, 3.048, 16.18], [-1.055, 3.025, 16.489], [-4.374, 3.028, 16.543], [-7.712, 0.624, 18.092], [-10.957, 0.621, 18.031], [-1.055, 0.598, 18.048], [-4.334, 0.607, 18.13], [-7.682, 4.487, 18.471], [-11.015, 4.497, 18.364], [-1.025, 4.492, 18.484], [-4.332, 4.479, 18.506], [-9.42, 2.758, 18.752], [-12.535, 2.694, 18.806], [-2.645, 2.7, 18.84], [-6.018, 2.689, 18.874], [-9.404, 5.771, 20.078], [-12.549, 5.865, 20.139], [-2.628, 5.781, 20.122], [-6.036, 5.748, 20.089], [-7.75, 1.382, 20.415], [-10.912, 1.426, 20.509], [-1.072, 1.416, 20.52], [-4.308, 1.388, 20.443], [-7.795, 3.684, 20.82], [-11.025, 3.702, 20.916], [-0.987, 3.7, 20.923], [-4.267, 3.697, 20.844], [-9.374, 2.126, 22.578], [-12.567, 2.147, 22.763], [-2.66, 2.12, 22.567], [-6.033, 2.081, 22.276], [-9.381, 4.464, 22.565], [-12.558, 4.453, 22.738], [-2.657, 4.472, 22.559], [-6.034, 4.495, 22.303], [-7.735, 6.125, 22.374], [-10.975, 6.144, 22.532], [-1.043, 6.137, 22.533], [-4.327, 6.127, 22.384]]}, "structure_relaxed_in_r2scan": {"lattice_angstrom": [[0.0, 6.18, 0.0], [-13.11, 0.0, 0.0], [-6.035, -1.132, 39.336]], "species": ["Pd", "Pd", "Pd", "Pd", "Si", "Si", "Si", "Si", "Pd", "Pd", "Pd", "Pd", "Pd", "Pd", "Pd", "Pd", "Al", "Al", "Al", "Al", "Sb", "Sb", "Sb", "Pd", "Sb", "Sb", "Sb", "Al", "Al", "Al", "Al", "Al", "Al", "Sb", "Sb", "Sb", "Al", "Al", "Al", "Sb", "Sb", "Sb", "Al", "Al", "Al", "Sb", "Sb", "Sb", "Al", "Al", "Al", "Sb", "Sb", "Sb", "Al", "Al", "Al", "Sb", "Sb", "Sb", "Al", "Al", "Al", "Sb", "Sb", "Sb", "Al", "Al", "Al", "Sb", "Sb", "Sb", "Al", "Sb", "Al", "Al", "Sb", "Sb", "Sb", "Sb", "Sb", "Al", "Al", "Al", "Sb", "Sb", "Sb", "Pd", "Pd", "Al", "Al", "Al", "Pd", "Pd", "Pd", "Pd", "Pd", "Pd", "Pd", "Pd", "Si", "Si", "Si", "Si", "Pd", "Pd", "Pd", "Pd", "Pd", "Pd", "Pd", "Pd", "Si", "Si", "Si", "Si", "Pd", "Pd", "Pd", "Pd", "Pd", "Pd", "Pd", "Pd", "Si", "Si", "Si", "Si", "Pd", "Pd", "Pd", "Pd", "Pd", "Pd", "Pd", "Pd", "Si", "Si", "Si", "Si", "Pd", "Pd", "Pd", "Pd", "Pd", "Pd", "Pd", "Pd", "Si", "Si", "Si", "Si", "Pd", "Pd", "Pd", "Pd"], "cartesian_positions_angstrom": [[-11.51, 4.861, -15.38], [-1.564, 4.862, -15.361], [-4.812, 4.925, -14.952], [-8.262, 4.927, -14.979], [-11.511, 2.561, -15.019], [-1.558, 2.56, -15.004], [-4.853, 2.558, -14.713], [-8.225, 2.557, -14.739], [-13.089, 0.823, -14.627], [-6.537, 0.885, -14.454], [-3.142, 0.879, -14.471], [-9.932, 0.876, -14.481], [-3.03, 3.522, -13.286], [-10.032, 3.53, -13.304], [-6.558, 3.438, -13.22], [-13.082, 3.346, -13.283], [-11.636, 5.461, -12.973], [-1.429, 5.455, -12.959], [-8.552, 5.625, -12.528], [-4.533, 5.639, -12.516], [-6.551, 1.164, -11.753], [-2.646, 1.435, -11.717], [-10.441, 1.456, -11.73], [-13.091, 0.784, -11.678], [-13.105, 4.759, -9.926], [-8.723, 4.639, -9.903], [-4.389, 4.628, -9.905], [-6.56, 3.061, -9.848], [-10.939, 3.194, -9.708], [-2.164, 3.196, -9.715], [-8.724, 6.176, -7.686], [-4.385, 6.176, -7.689], [-13.11, 6.179, -7.646], [-10.927, 1.532, -7.619], [-2.182, 1.534, -7.623], [-6.555, 1.548, -7.632], [-10.925, 3.09, -5.463], [-6.555, 3.09, -5.463], [-2.185, 3.09, -5.463], [-13.11, 4.635, -5.463], [-8.74, 4.635, -5.463], [-4.37, 4.635, -5.463], [-8.74, 0.0, -3.278], [-4.37, 0.0, -3.278], [-13.11, 0.0, -3.278], [-10.925, 1.545, -3.278], [-6.555, 1.545, -3.278], [-2.185, 1.545, -3.278], [-6.555, 3.09, -1.092], [-2.185, 3.09, -1.092], [-10.925, 3.09, -1.092], [-8.74, 4.635, -1.092], [-4.37, 4.635, -1.092], [0.0, 4.635, -1.092], [-4.37, 0.0, 1.092], [-13.11, 0.0, 1.092], [-8.74, 0.0, 1.092], [-6.555, 1.545, 1.092], [-2.185, 1.545, 1.092], [-10.925, 1.545, 1.092], [-2.185, 3.09, 3.278], [-10.925, 3.09, 3.278], [-6.555, 3.09, 3.278], [-4.37, 4.635, 3.278], [0.0, 4.635, 3.278], [-8.74, 4.635, 3.278], [-13.11, 0.0, 5.463], [-8.74, 0.0, 5.463], [-4.37, 0.0, 5.463], [-2.185, 1.545, 5.463], [-10.925, 1.545, 5.463], [-6.555, 1.545, 5.463], [-10.924, 3.311, 7.43], [-4.376, 4.474, 7.545], [-6.625, 3.057, 7.683], [-2.127, 3.058, 7.682], [-8.737, 4.763, 7.748], [-0.006, 4.756, 7.739], [-10.927, 1.916, 9.658], [-6.505, 1.228, 9.702], [-2.248, 1.222, 9.691], [-4.379, 5.77, 9.825], [-8.952, 0.087, 10.12], [-12.907, 0.092, 10.087], [-8.144, 3.859, 11.43], [-0.609, 3.863, 11.414], [-4.356, 3.726, 11.766], [-4.373, 1.105, 11.795], [-10.913, 3.81, 11.818], [-10.915, 1.406, 12.341], [-7.139, 1.385, 12.427], [-1.616, 1.382, 12.413], [-12.752, 5.938, 12.624], [-9.095, 5.938, 12.683], [-6.174, 5.303, 12.859], [-2.573, 5.31, 12.904], [-12.716, 2.76, 13.775], [-9.14, 2.723, 13.833], [-6.01, 2.862, 14.146], [-2.735, 2.844, 14.164], [-10.935, 4.469, 14.199], [-4.394, 4.57, 14.563], [-0.989, 4.526, 14.57], [-7.71, 4.518, 14.572], [-4.434, 0.675, 14.703], [-10.991, 0.609, 14.698], [-7.538, 0.658, 14.856], [-1.085, 0.673, 14.823], [-9.33, 5.196, 16.287], [-12.539, 5.212, 16.421], [-2.754, 5.197, 16.34], [-5.993, 5.21, 16.554], [-9.328, 1.386, 16.312], [-12.544, 1.365, 16.468], [-2.753, 1.395, 16.365], [-5.978, 1.379, 16.529], [-7.668, 3.039, 16.497], [-10.96, 3.044, 16.208], [-1.052, 3.047, 16.496], [-4.375, 3.051, 16.54], [-7.779, 0.591, 18.057], [-10.856, 0.582, 18.024], [-1.144, 0.567, 18.037], [-4.267, 0.582, 18.105], [-7.669, 4.473, 18.491], [-11.054, 4.482, 18.428], [-0.963, 4.468, 18.532], [-4.378, 4.471, 18.53], [-9.415, 2.785, 18.738], [-12.521, 2.594, 18.797], [-2.657, 2.744, 18.81], [-6.027, 2.625, 18.82], [-9.379, 5.701, 20.11], [-12.555, 5.879, 20.116], [-2.639, 5.702, 20.136], [-6.036, 5.795, 20.089], [-7.772, 1.367, 20.382], [-10.86, 1.406, 20.453], [-1.136, 1.394, 20.456], [-4.274, 1.373, 20.411], [-7.719, 3.65, 20.817], [-11.075, 3.67, 20.92], [-0.932, 3.656, 20.92], [-4.341, 3.665, 20.832], [-9.371, 2.14, 22.55], [-12.564, 2.156, 22.864], [-2.662, 2.137, 22.519], [-6.03, 2.072, 22.309], [-9.383, 4.48, 22.507], [-12.561, 4.472, 22.737], [-2.648, 4.484, 22.498], [-6.033, 4.522, 22.329], [-7.733, 6.144, 22.368], [-10.972, 6.166, 22.494], [-1.048, 6.162, 22.498], [-4.319, 6.14, 22.363]]}}], "notes_on_the_results": {"notes": ["in 1 of its 4 cells the two crystals have mixed, so the interface isn't abrupt: the barrier there is that of the mixed layer found, and not of the contact's own crystal and face, and the interface energy includes the heat of that reaction, as far as this thin cell and short search let it go", "the search could add or remove atoms at the chemical potentials given, as if from a reservoir, and the interface energy includes what that gained; had the two crystals been their only source, with pure elements left over, the same cells would give 1.03 J/m², or less if those elements reacted in turn"]}, "run_times": ["structure search with the learned potential PET-MAD, 5 runs (146 to 217 atoms): 546 to 780 s each on 16 vCPUs (AMD EPYC, Intel Xeon).", "r²SCAN relaxation in our DFT code, 3 runs (146 to 156 atoms): 161 to 248 s each on 16 vCPUs (AMD EPYC).", "r²SCAN single point in our DFT code (156 atoms): 779 s on 16 vCPUs (Intel Xeon).", "r²SCAN relaxation in our DFT code (217 atoms): 611 s on 60 vCPUs (AMD EPYC).", "r²SCAN single point in our DFT code (217 atoms): 297 s on 60 vCPUs (AMD EPYC).", "r²SCAN single point in our DFT code, 2 runs (146 to 156 atoms): 135 to 249 s each on 16 vCPUs (AMD EPYC)."]}